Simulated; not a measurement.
{"formula": "LiSiON", "space_group": "Pca2_1", "property": "Pockels effect", "method": {"name": "r²SCAN perturbation theory for χ⁽²⁾, the Raman tensors, the Born charges and the vibrations at Γ, in a clamped cell at 0 K and at low optical frequency", "program": "The DFT code for χ⁽²⁾, the Raman tensors and the refractive indices for the vibrations, the Born charges and the clamped permittivity for the crystal's structure, with our own scripts for combining those by Veithen, Gonze and Ghosez's formula", "known_error": "In our tests on ten bulk crystals with gaps over 1.5 eV in r²SCAN, a main entry was typically 16% from the measured one and 0.6 to 1.3 times it, but three or four times off against films of AlN and GaN, and other entries were rougher."}, "notes": ["r is in Voigt's notation, with x, y and z along a, b and c. Symmetry gives the entries that aren't listed, and all change sign in the inverted crystal.", "Each largest value is over all polarisations of the light and directions of the field. The field's sense, which isn't given, is the one that makes r positive, and its parts' signs follow that.", "A field E changes the refractive index n by −n³rE/2.", "The remaining notes are on the crystal's structure and ground state.", "The gap in r²SCAN is typically 20 to 30% too narrow, by our tests."], "values": {"largest_r_pm_per_V": 1.4, "largest_n3r_pm_per_V": 8.65, "largest_n3r_over_the_permittivity_along_the_field_pm_per_V": 1.03, "of_the_largest_r": {"light_polarised": "along c", "field": "along c", "electrons_part_pm_per_V": 0.08, "ions_part_pm_per_V": 1.31, "clamped_permittivity_along_the_field": 8.42, "vibrations_that_give_most": [{"frequency_cm-1": 429, "part_pm_per_V": 0.53, "kinetic_energy": "31% on Li, 31% on O, 22% on Si and 16% on N"}, {"frequency_cm-1": 834, "part_pm_per_V": 0.5, "kinetic_energy": "71% on N and 28% on Si"}, {"frequency_cm-1": 404, "part_pm_per_V": -0.42, "kinetic_energy": "38% on Si, 36% on O and 25% on Li"}]}, "r_pm_per_V": {"r33": -1.4, "r13": -0.22, "r42": 0.19, "r51": 0.16, "r23": 0.16}, "electrons_parts_pm_per_V": {"r33": -0.08, "r13": -0.11, "r42": -0.12, "r51": -0.11, "r23": -0.14}, "ions_parts_pm_per_V": {"r33": -1.31, "r13": -0.11, "r42": 0.31, "r51": 0.27, "r23": 0.29}, "refractive_indices_for_light_polarised": {"along a": 1.806, "along b": 1.718, "along c": 1.836}}, "structure": {"cell": {"a": 5.186, "b": 6.348, "c": 4.747}, "sites": [["Li", "4a", 0.0979, 0.1132, 0], ["Si", "4a", 0.0809, 0.6207, 0.0132], ["O", "4a", 0.0397, 0.1555, 0.5942], ["N", "4a", 0.1088, 0.5855, 0.6493]], "relaxed_in": "r²SCAN", "starting_structure": "a calculated one from the Materials Project"}, "ground_state": {"method": "r²SCAN", "program": "dft", "energy_above_hull_meV_per_atom": 0, "magnetic_order": "none"}, "notes_on_the_results": {"notes": ["The electrons' response keeps r²SCAN's own gap, which is about 6.2 eV on its k-mesh, though a mesh can miss the band edges. The cell is clamped, as above its acoustic resonances, so the part that a piezoelectric strain adds is left out.", "The product n³r is largest for about the same light and field as r.", "The ratio of n³r to the clamped permittivity along the field is largest for about the same light and field as r.", "The structure was relaxed with older ones. The vibrations and the Born charges have the older ones too."]}, "run_times": {"this_property": ["r²SCAN DFPT Γ-point phonons, permittivity and Born charges with their ground state (16 atoms, 72 k-points, further k-points of its own for the field's response): 22 s on 16 vCPUs (AMD EPYC).", "r²SCAN DFPT Raman tensors and χ⁽²⁾ with their ground state (16 atoms, 36 k-points, further k-points of its own for the field's response): 44 s on 16 vCPUs (Intel Xeon).", "Together these used 18 vCPU-minutes."]}}